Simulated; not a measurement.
{"formula": "GeS", "space_group": "I4/m", "property": "relaxed structure and formation energy", "method": {"name": "r²SCAN+rVV10", "program": "dft", "known_error": "On crystals of molecules or chains in our tests, it missed measured formation enthalpies by 0.07 eV per atom and volumes by 3% on average. Its competing phases and elements may have used any of our builds. Put on one zero, their energies agreed within 0.13 meV per atom in nine of ten, but about one magnetic run in fifty ended in another state."}, "notes": ["A learned potential took the relaxation's first steps, and DFT finished it. No distortion of lower symmetry was looked for, except any that an order of spins or orbitals brings, so the crystal may be unstable against one.", "The hull is built from a list of measured and predicted phases of these elements, in the same method. Most of those were relaxed by a learned potential and then loosely by DFT, which in a few left the potential's cell as it was.", "The formation energy is relative to diamond Ge and orthorhombic S₈.", "The gap in r²SCAN+rVV10 is typically 20 to 30% too narrow, by our tests."], "structure": {"cell": {"a": 10.664, "c": 3.462}, "sites": [["Ge", "8h", 0.1127, 0.2171, 0], ["S", "8h", 0.1379, 0.6625, 0]], "relaxed_in": "r²SCAN+rVV10", "before_relaxation": {"source": "a calculated one from the Alexandria database", "space_group": "I4/m", "cell": {"a": 10.983, "c": 3.521}, "sites": [["Ge", "8h", 0.1155, 0.2208, 0], ["S", "8h", 0.1381, 0.6665, 0]]}}, "values": {"formation_energy_eV_per_atom": -0.18, "energy_above_hull_meV_per_atom": 120, "cohesive_energy_eV_per_atom": 3.75, "band_gap_eV": 1.42, "gap_is_direct": false, "least_direct_gap_eV": 1.76, "density_g_per_cm3": 3.53, "volume_Å3_per_atom": 24.61, "magnetic_order": "none", "dimensions_of_bonding": 1, "is_polar": false, "nearest_neighbours_Å": {"Ge–S": 2.38}, "neighbours": {"Ge": "4 S (2 at 2.38, 1 at 2.54 and 1 at 2.96 Å) [GeS₄, all to one side, with angles of 85, 90, 93 and 174°]", "S": "4 Ge (2 at 2.38, 1 at 2.54 and 1 at 2.96 Å)"}, "shortest_distances_of_other_pairs_Å": {"Ge–Ge": 3.46}, "lowest_mixture_of_other_formulas": [{"formula": "GeS2", "space_group": "I-42d", "share_of_atoms": 0.75, "formation_energy_eV_per_atom": -0.399, "structure_is_from": "the Materials Project"}, {"formula": "Ge", "share_of_atoms": 0.25}], "energy_above_that_mixture_meV_per_atom": 120}, "measured": ["Measured on GeS (orthorhombic): band gap 1.6 eV (indirect).", "Measured on GeS (orthorhombic, Pnma): band gap 1.8 eV.", "Measured on GeS (Pnma): cohesive energy 715 kJ/mol (heats of formation).", "Measured on GeS (Pnma): cohesive energy 715 kJ/mol, or 3.71 eV per atom (heats of formation).", "Measured on GeS (amorphous): density 3.31 g/cm³.", "Measured on GeS (amorphous): density 3.31 g/cm³ (red-brown form, specific gravity).", "Measured on GeS (orthorhombic, Pnma): formation enthalpy -69 kJ/mol.", "Measured on GeS (Pnma): smallest direct gap 1.7 eV (single crystal, 20 K, photoreflectance).", "Measured on GeS (Pnma): smallest direct gap 1.6 eV (single crystal, room-temperature absorption).", "Measured on GeS (Pnma): volume 20.48 Å³/atom (diffraction).", "Measured on GeS (Pnma): volume 20.54 Å³/atom (diffraction)."], "notes_on_the_results": {"notes": ["Through its 4 S, Ge shares edges with 2 Ge, and corners with 8 Ge (Ge–S–Ge 84 to 133°).", "The strongest bonds, judged by their lengths, form chains, and the shortest contact between those is Ge–S at 2.96 Å.", "Another structure of this formula, a measured one (COD 2107064) in space group Pnma, whose strongest bonds, judged by their lengths, form layers, lies 100 meV per atom below the crystal. That structure has a formation energy of −0.280 eV per atom and 21.1 Å³ per atom, and is listed with 8 atoms in its primitive cell. On its own mesh of k-points, that structure's gap is 1.3 eV in r²SCAN+rVV10.", "No moments survive from a start with parallel spins.", "The band gap is indirect, from a point near k = (0.23, 0.16, 0.05) to a point near k = (0.41, 0.17, 0.37). The least direct gap lies at a point near k = (0.42, 0.07, 0.33). Here k is in the reciprocal axes of the conventional cell."]}, "run_times": {"relaxation_and_ground_state": ["The learned potential PET-MAD, first guess at the structure, which DFT may not use (8 atoms): 16 s on 4 vCPUs (AMD EPYC).", "r²SCAN+rVV10 single point (8 atoms, 40 k-points, spin-polarised): 13 s on 4 vCPUs (Intel Xeon).", "r²SCAN+rVV10 relaxation (8 atoms, 40 k-points, 9 steps): 22 s on 4 vCPUs (Intel Xeon).", "r²SCAN+rVV10 relaxation (8 atoms, 192 k-points, 5 steps): 12 s on 16 vCPUs (Intel Xeon).", "r²SCAN+rVV10 single point with band energies, 4 runs (8 atoms, 81 k-points): from 12 s (bands at 25 k-points) to 17 s (bands at 69 k-points) on 4 vCPUs (Intel Xeon), summing to 60 s.", "Together these used 11 vCPU-minutes."]}}